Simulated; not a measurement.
{"fragment": "Ni(PF3)4", "formula": "NiP4F12", "covered_by": "Si*, 4 in the cell, or 2.6 a nm²", "face": "NiSi(111)", "about": "Part of a network of reactions for the thermal atomic layer deposition of NiSi on itself. The slab was cut from the crystal at rev-vdW-DF2's lattice (a = 5.156, b = 3.364, c = 5.600 Å), and is 8.2 Å thick, with its lowest 57% of atoms held and Ni and Si outermost. In rev-vdW-DF2 it had the lowest surface energy, by only 1 to 3%, of 39 endings of 9 low-index faces that aren't polar, each in its smallest cell, at chemical potentials midway between those of the film's equilibria with its two neighbouring solids. In rev-vdW-DF2's tests of this slab with Cl, CO and an adatom, a finer k-mesh than the energies' moved an energy of adsorption by up to 0.01 eV (0.8%), a wider cell (where the site was the same) by 0.009 eV (0.7%), and more held layers by 0.03 eV (2.3%), where the percentages are of those energies' mean size.", "method": "Plane-wave PAW DFT in our DFT code. rev-vdW-DF2 made the structures and vibrations, from starts that learned potentials proposed, and r²SCAN+rVV10, optB88-vdW and RPBE are single points on those structures. optB88-vdW is close kin to rev-vdW-DF2, so their agreement shows little. RPBE has no dispersion, so it binds large fragments too weakly, to the slab and to each other. A star marks what is adsorbed. Energies are electronic, with no zero-point energy unless they say so. PET-MAD ran with D3 dispersion. The slab is Ni56Si64, with its lowest 68 atoms held, in a cell of 1.54 nm² by 30 Å, with a dipole correction. Its k-mesh is 2×2 shifted for structures and 3×3 shifted for energies, which are extrapolated from a Gaussian smearing of 0.2 eV. Each energy had a search for lower electronic states. rev-vdW-DF2's also tested for a magnet, and the other methods have spin only where it found one. In a bond or a structure the slab's atoms are marked (s) and the layer's (l), and z is from the slab's highest atom under the layer alone. Atoms count as bonded within 1.22 times the sum of their covalent radii plus 0.1 Å, and hollows of different stacking aren't told apart. Wavenumbers are with the slab held still, so by the reduced mass the stretch of a bond to one of its atoms is too low, by up to about half where that atom is much the lighter. The layer is held still too, so the stretch of a heavy atom's bond to one of its light atoms can be several times too low. The layer serves as the surface. Its atoms stay near their places in the lowest arrangement found in which all touch the slab, and none of the slab's moves by over about 1.8 Å. Each energy is taken against that layer alone. Whatever the equation names is added to the whole layer. Whether such a layer would form, or last at a process's temperature, isn't tested here.", "the_layer_alone_in_rev-vdW-DF2": {"copies_by_their_bonds": {"Si to 2 Ni and 3 Si": 4}}, "known_errors": ["Against 9 binding energies of H, O and small molecules on Ru, Rh and Ir, derived from measurements, the mean absolute error was 0.33 eV (29% of the mean size) in rev-vdW-DF2, 0.49 (43%) in r²SCAN+rVV10, 0.33 (29%) in optB88-vdW and 0.29 (25%) in RPBE. In rev-vdW-DF2, all of them were too strong. RPBE's error is mostly that of NH₃ and two alkanes, which it binds too weakly or not at all. In rev-vdW-DF2, 7 differences between them of over 0.2 eV (0.61 on average) were 25% off, and 100% had the right sign. So rev-vdW-DF2 missed our pass mark (0.2 eV and 25%, with differences under 50% off and 85% right in sign). Trends between faces are barely tested. No measured case had a halogen, a precursor or a large ligand, or was on Mo or a compound.", "In all 26 whole reactions that were checked against tabulated enthalpies (of metal halides, carbonyls and RuO₄), all four methods put the way from the gaseous precursor to the film too far uphill, by a mean 1.6 to 1.9 eV a molecule (47% to 57% of the mean size). Their spread doesn't show this error, and how it's shared among the steps is unknown.", "That check is of clean faces. Among spectators only two values were checked, water's binding among O on Ru and CO's barrier to burning among O on Rh (with 0.44 of a layer, against the measured 0.5), and the mean absolute error was 0.18 eV (20% of the mean size) in rev-vdW-DF2, 0.33 (37%) in r²SCAN+rVV10, 0.18 (21%) in optB88-vdW and 0.27 (30%) in RPBE. These are too few for a pass.", "A lower arrangement may exist. A fragment that is no step's reactant has seldom had such a start.", "Of 161 random states and tops on covered faces, a search twice as long from another seed found one lower by over 0.1 eV for 29 (18%), by 1.12 eV at most, and only a higher one for 25. It found one for 1 of the 2 that had none.", "In 14 random cases with no spin in the narrower cells, VASP's r²SCAN+rVV10 gave the saddles' heights over their two ends within 0.008 eV of this program's on average (1.0% of their mean size), and 0.04 eV at worst."], "search": "The learned potential PET-MAD relaxed 112 starts, and then 96 changes to the lowest. The starts brought the free molecule down onto the layer, so a lower form may lie behind a barrier. Another learned potential relaxed the lowest again, with more starts. DFT relaxed 4 of the proposed structures.", "reaction": "Ni(PF3)4(g) → Ni(PF3)4*", "its_energy_eV": {"covered": {"rev-vdW-DF2": -0.54, "r²SCAN+rVV10": -0.63, "optB88-vdW": -0.75, "RPBE": 0.28, "range": "1.03 eV, 187% of their mean size (0.21 eV without RPBE)", "signs": "differ, but only by RPBE's"}, "clean": {"rev-vdW-DF2": -0.53, "r²SCAN+rVV10": -0.63, "optB88-vdW": -0.73, "RPBE": 0.25}}, "rise_from_the_clean_face_eV": {"rev-vdW-DF2": 0.0, "r²SCAN+rVV10": 0.0, "optB88-vdW": -0.01, "RPBE": 0.02, "range": "0.03 eV, of values near zero (0.01 eV without RPBE)", "signs": "too near zero to tell"}, "in_rev-vdW-DF2": {"bonded": "no bond to the slab", "bonded_on_the_clean_face": "no bond to the slab", "bonds_to_the_slab_Å": "none, and the nearest contact is 3.48 Å", "own_bonds_Å": {"Ni1–P3": 2.1, "F2–P3": 1.58, "P3–F4": 1.58, "P3–F5": 1.58, "Ni1–P7": 2.1, "F6–P7": 1.58, "P7–F8": 1.58, "P7–F9": 1.58, "Ni1–P11": 2.1, "F10–P11": 1.58, "P11–F12": 1.58, "P11–F13": 1.58, "Ni1–P15": 2.1, "F14–P15": 1.58, "P15–F16": 1.58, "P15–F17": 1.58}, "bader_charge_e": -0.11, "bader_charges_e": {"Ni1": -0.01, "F2": -0.79, "P3": 2.36, "F4": -0.81, "F5": -0.81, "F6": -0.79, "P7": 2.36, "F8": -0.8, "F9": -0.8, "F10": -0.79, "P11": 2.39, "F12": -0.79, "F13": -0.79, "F14": -0.79, "P15": 2.36, "F16": -0.8, "F17": -0.81}, "work_function_eV": {"the_layer_alone": 4.86, "with_it": 4.88}, "wavenumbers_cm-1": "5 8 12 19 25 25 27 39 41 44 52 53 57 59 63 153 153 154 187 200 202 203 203 204 309 314 315 334 336 342 353 353 356 361 362 480 480 484 496 792 794 803 812 813 815 830 833 840 841 845 889", "structure_Å": "Ni1 0.00 0.00 4.62; F2 2.68 1.65 4.92; P3 1.69 1.00 3.88; F4 2.77 0.21 3.03; F5 1.53 2.25 2.93; F6 -0.10 -3.08 5.34; P7 0.04 -2.05 4.15; F8 -1.07 -2.66 3.21; F9 1.31 -2.68 3.46; F10 -1.09 -0.50 7.58; P11 0.06 0.16 6.72; F12 1.30 -0.43 7.50; F13 0.04 1.59 7.38; F14 -2.84 1.31 5.08; P15 -1.79 0.89 3.98; F16 -2.78 0.09 3.04; F17 -1.76 2.25 3.18"}, "run_times": ["a search for a fragment's layers with the learned potential PET-MAD (148 atoms): 4,664 s on 16 vCPUs (AMD EPYC).", "anneals by molecular dynamics, and relaxations with a learned potential, and not DFT (124 atoms): 151 s on one shared H100.", "relaxations with a learned potential, and not DFT, 2 runs (124 to 141 atoms): 2 to 35 s each on one shared H100.", "rev-vdW-DF2 relaxation of a slab in our DFT code, 6 runs (124 to 141 atoms): 128 to 1,063 s each on 16 vCPUs (AMD EPYC, Intel Xeon).", "rev-vdW-DF2 single point on a slab in our DFT code, with a search for lower electronic states, 4 runs (124 to 141 atoms): 108 to 2,958 s each on 16 vCPUs (AMD EPYC, Intel Xeon).", "a search for a fragment's poses with the learned potential PET-MAD (141 atoms): 1,740 s on 16 vCPUs (AMD EPYC).", "r²SCAN+rVV10 single point on a slab in our DFT code, with a search for lower electronic states, 2 runs (124 to 141 atoms): 975 to 1,086 s each on 16 vCPUs (Intel Xeon).", "optB88-vdW single point on a slab in our DFT code, with a search for lower electronic states, 2 runs (124 to 141 atoms): 136 to 186 s each on 16 vCPUs (AMD EPYC, Intel Xeon).", "RPBE single point on a slab in our DFT code, with a search for lower electronic states, 2 runs (124 to 141 atoms): 50 to 95 s each on 16 vCPUs (AMD EPYC).", "rev-vdW-DF2 force constants of an adsorbate by finite differences in our DFT code, 3 runs (141 atoms): 1,119 to 1,392 s each on 16 vCPUs (AMD EPYC, Intel Xeon)."]}